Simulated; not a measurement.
{"formula": "TiCuIn2", "space_group": "P4/mmm", "property": "magnetic ground state among collinear orders", "method": {"name": "r²SCAN", "program": "dft", "known_error": "On metals with no moment on V to Ni or in an f shell in our tests, it told rightly whether a magnet has a net moment or is an antiferromagnet in 4 of 7, gave moments to 7 of 18 that have no magnetic order, and made weak magnets' moments several times too large. Its competing phases and elements may have used any of our builds. Put on one zero, their energies agreed within 0.13 meV per atom in nine of ten, but about one magnetic run in fifty ended in another state."}, "notes": ["The moments are spins alone, and a site's is that within a sphere whose radius is about 0.4 of its atom's shortest bond."], "caution": "Some of these results are doubtful; see the notes after them.", "structure": {"cell": {"a": 4.232, "c": 3.973}, "sites": [["Ti", "1a", 0, 0, 0], ["Cu", "1c", 0.5, 0.5, 0], ["In", "2e", 0, 0.5, 0.5]], "relaxed_in": "r²SCAN", "starting_structure": "a calculated one from the Alexandria database"}, "values": {"magnetic_order": "antiferromagnetic", "kind_of_order_is_decided_in_this_method": false, "net_moment_μB_per_formula_unit": 0.0, "site_moments_μB": {"Ti": [0.48, -0.48]}, "list_of_orders": [{"order": "the ground state's order (spins opposed in all of the Ti–Ti pairs at 4.23 Å)", "energy_meV_per_magnetic_atom": -4.8}, {"order": "no moments", "energy_meV_per_magnetic_atom": 0}]}, "ground_state": {"method": "r²SCAN", "program": "dft", "energy_above_hull_meV_per_atom": 59}, "notes_on_the_results": {"notes": ["By their coarse meshes of k-points, the list's energies can be several meV off.", "The magnetic order is undecided, since the lowest states are too close to rank with confidence. The values are for one of them. Spins are parallel out to 3.97 Å, and opposed in all of the Ti–Ti pairs at 4.23 Å and in all at 5.80 Å. The spins form alternating (110) layers, 3.0 Å apart. Only some starts reach its moments, and DFT often gives such a metal moments that the real one lacks, so this one's may not be real.", "This is the lowest state found from nine collinear starts. The list's distances and energies, per Ti, are from rougher runs with fewer k-points, on the structure relaxed from parallel spins. With the full k-points, and relaxed only where that promised a gain, this state lies 3.0 meV per Ti below the state without moments. Relaxing this order promised next to no gain, so its structure is the one to which the parallel start relaxed."]}}